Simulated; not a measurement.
{"series": "Dopants on 2.78% of the O sites of ZnO (1.2×10²¹ cm⁻³)", "what_changes": "the dopant", "about": "These values are gathered from the members' own records, and the series may have further members that aren't given here. A pair of members is compared in the methods that have both. The methods disagree on it if two put it in opposite orders, each by more than any stated margin, and it's otherwise too close to tell if one is within that margin. Signs are counted likewise. A percentage is null where the mean size is within the margin. Agreement between methods doesn't show that they're right.", "quantities": [{"quantity": "free electrons for each dopant, with holes negative", "methods_and_checks": ["Plane-wave PAW calculations in VASP 6.6.1 (our patched build) of ordered supercells with the undoped lattice, on r²SCAN's structures (with rVV10 in a layered host), with no spin–orbit coupling. Our own script unfolds their bands onto the host's."], "members": [{"member": "H", "note": "Another site or form lies close, and the other methods might prefer it.", "HSE06": 1.0, "r²SCAN": 1.0, "TASK": 1.0, "LAK": 1.0}, {"member": "F", "HSE06": 1.0, "r²SCAN": 1.0, "TASK": 1.0, "LAK": 1.0}, {"member": "S", "HSE06": 0.0, "r²SCAN": 0.0, "TASK": 0.0, "LAK": 0.0}, {"member": "Se", "note": "In HSE06 and r²SCAN a band edge isn't well defined.", "HSE06": 0.0, "r²SCAN": 0.0, "TASK": 0.0, "LAK": 0.0}, {"member": "Br", "HSE06": 1.0, "r²SCAN": 1.0, "TASK": 1.0, "LAK": 1.0}, {"member": "I", "HSE06": 1.0, "r²SCAN": 1.0, "TASK": 1.0, "LAK": 1.0}], "agreement": {"margin": 0.15, "all methods": {"on_each_member's_sign": {"agree": 4, "disagree": 0, "too_close_to_tell": 2}, "on_each_pair's_order": {"agree": 8, "disagree": 0, "too_close_to_tell": 7}}, "r²SCAN against HSE06": {"on_each_member's_sign": {"agree": 4, "disagree": 0, "too_close_to_tell": 2}, "on_each_pair's_order": {"agree": 8, "disagree": 0, "too_close_to_tell": 7}, "mean_difference": 0.0, "mean_absolute_difference_as_percent_of_the_mean_size": 0.0, "mean_absolute_difference_in_changes_between_members_as_percent_of_their_mean_size": 0.0}, "TASK against HSE06": {"on_each_member's_sign": {"agree": 4, "disagree": 0, "too_close_to_tell": 2}, "on_each_pair's_order": {"agree": 8, "disagree": 0, "too_close_to_tell": 7}, "mean_difference": 0.0, "mean_absolute_difference_as_percent_of_the_mean_size": 0.0, "mean_absolute_difference_in_changes_between_members_as_percent_of_their_mean_size": 0.0}, "LAK against HSE06": {"on_each_member's_sign": {"agree": 4, "disagree": 0, "too_close_to_tell": 2}, "on_each_pair's_order": {"agree": 8, "disagree": 0, "too_close_to_tell": 7}, "mean_difference": 0.0, "mean_absolute_difference_as_percent_of_the_mean_size": 0.0, "mean_absolute_difference_in_changes_between_members_as_percent_of_their_mean_size": 0.0}}}, {"quantity": "the gap between the cell's own filled and empty bands, at the undoped lattice, in eV", "methods_and_checks": ["Plane-wave PAW calculations in VASP 6.6.1 (our patched build) of ordered supercells with the undoped lattice, on r²SCAN's structures (with rVV10 in a layered host), with no spin–orbit coupling. Our own script unfolds their bands onto the host's. It's over the k-points that were run, and counts the dopant's own bands. It's negative where they overlap, and isn't given where the carriers are clearly free or a band is partly filled."], "members": [{"member": "H", "note": "Another site or form lies close, and the other methods might prefer it."}, {"member": "S", "HSE06": 2.414, "r²SCAN": 1.229, "TASK": 2.07, "LAK": 1.481}, {"member": "Se", "note": "In HSE06 and r²SCAN a band edge isn't well defined.", "HSE06": 2.143, "r²SCAN": 1.089, "TASK": 1.935, "LAK": 1.346}], "agreement": {"margin": 0.01, "all methods": {"on_each_member's_sign": {"agree": 2, "disagree": 0}, "on_each_pair's_order": {"agree": 1, "disagree": 0}}, "r²SCAN against HSE06": {"on_each_member's_sign": {"agree": 2, "disagree": 0}, "on_each_pair's_order": {"agree": 1, "disagree": 0}, "mean_difference": -1.12, "mean_absolute_difference_as_percent_of_the_mean_size": 49.1, "mean_absolute_difference_in_changes_between_members_as_percent_of_their_mean_size": 48.3}, "TASK against HSE06": {"on_each_member's_sign": {"agree": 2, "disagree": 0}, "on_each_pair's_order": {"agree": 1, "disagree": 0}, "mean_difference": -0.276, "mean_absolute_difference_as_percent_of_the_mean_size": 12.1, "mean_absolute_difference_in_changes_between_members_as_percent_of_their_mean_size": 50.2}, "LAK against HSE06": {"on_each_member's_sign": {"agree": 2, "disagree": 0}, "on_each_pair's_order": {"agree": 1, "disagree": 0}, "mean_difference": -0.865, "mean_absolute_difference_as_percent_of_the_mean_size": 38.0, "mean_absolute_difference_in_changes_between_members_as_percent_of_their_mean_size": 50.2}}}, {"quantity": "the change in the gap between the host's band edges, at the undoped lattice, in eV", "methods_and_checks": ["Plane-wave PAW calculations in VASP 6.6.1 (our patched build) of ordered supercells with the undoped lattice, on r²SCAN's structures (with rVV10 in a layered host), with no spin–orbit coupling. Our own script unfolds their bands onto the host's. None of these functionals has the carriers' dynamical screening, which narrows a real doped crystal's gap, and only the hybrid has part of their exchange. The gap's narrowing by carriers missed our check: for Si in β-Ga₂O₃ and Zn in GaAs, HSE06 gave only about 12% of that inferred from measurements, and the meta-GGAs about 5%. For 11 isovalent dopants in tetrahedral hosts and In₂O₃, HSE06's change of gap, with the lattice free, always had the measured sign, and a median error of 0.02 eV, or 18% (15 to 34% in the meta-GGAs). It missed our check on the differences between one host's dopants. The array's shape matters. For 147 dopants in two shapes of cell, scaled to one concentration, r²SCAN's change of gap differed by a median of 0.012 eV (28% of it), and for one in ten by over 0.04 eV, or more than its own size. The edges are the host's own, at Γ and at Γ, and each is the mean of any states that the dopant splits, at one k-point of the cell. Its own states, a split-off one or another valley may lie further into the gap."], "members": [{"member": "H", "note": "Another site or form lies close, and the other methods might prefer it.", "HSE06": 0.112, "r²SCAN": 0.215, "TASK": 0.15, "LAK": 0.21}, {"member": "F", "HSE06": -0.166, "r²SCAN": -0.061, "TASK": -0.097, "LAK": -0.06}, {"member": "S", "HSE06": -0.1, "r²SCAN": -0.004, "TASK": 0.002, "LAK": 0.017}, {"member": "Se", "note": "In HSE06 and r²SCAN a band edge isn't well defined.", "TASK": -0.134, "LAK": -0.119}, {"member": "Br", "HSE06": -0.105, "r²SCAN": 0.01, "TASK": -0.047, "LAK": 0.026}, {"member": "I", "HSE06": -0.151, "r²SCAN": 0.007, "TASK": -0.058, "LAK": 0.024}], "agreement": {"margin": 0.01, "all methods": {"on_each_member's_sign": {"agree": 3, "disagree": 3}, "on_each_pair's_order": {"agree": 12, "disagree": 2, "too_close_to_tell": 1}}, "LAK against TASK": {"on_each_member's_sign": {"agree": 3, "disagree": 2, "too_close_to_tell": 1}, "on_each_pair's_order": {"agree": 12, "disagree": 0, "too_close_to_tell": 3}, "mean_difference": 0.047, "mean_absolute_difference_as_percent_of_the_mean_size": 57.8, "mean_absolute_difference_in_changes_between_members_as_percent_of_their_mean_size": 30.8}, "HSE06 against TASK": {"on_each_member's_sign": {"agree": 4, "disagree": 0, "too_close_to_tell": 1}, "on_each_pair's_order": {"agree": 9, "disagree": 0, "too_close_to_tell": 1}, "mean_difference": -0.072, "mean_absolute_difference_as_percent_of_the_mean_size": 101.7, "mean_absolute_difference_in_changes_between_members_as_percent_of_their_mean_size": 29.4}, "r²SCAN against TASK": {"on_each_member's_sign": {"agree": 2, "disagree": 0, "too_close_to_tell": 3}, "on_each_pair's_order": {"agree": 7, "disagree": 2, "too_close_to_tell": 1}, "mean_difference": 0.0434, "mean_absolute_difference_as_percent_of_the_mean_size": 64.7, "mean_absolute_difference_in_changes_between_members_as_percent_of_their_mean_size": 30.9}}}, {"quantity": "the change in the gap once the lattice is free, in eV", "methods_and_checks": ["Plane-wave PAW calculations in VASP 6.6.1 (our patched build) of ordered supercells with the undoped lattice, on r²SCAN's structures (with rVV10 in a layered host), with no spin–orbit coupling. Our own script unfolds their bands onto the host's. None of these functionals has the carriers' dynamical screening, which narrows a real doped crystal's gap, and only the hybrid has part of their exchange. The gap's narrowing by carriers missed our check: for Si in β-Ga₂O₃ and Zn in GaAs, HSE06 gave only about 12% of that inferred from measurements, and the meta-GGAs about 5%. For 11 isovalent dopants in tetrahedral hosts and In₂O₃, HSE06's change of gap, with the lattice free, always had the measured sign, and a median error of 0.02 eV, or 18% (15 to 34% in the meta-GGAs). It missed our check on the differences between one host's dopants. The array's shape matters. For 147 dopants in two shapes of cell, scaled to one concentration, r²SCAN's change of gap differed by a median of 0.012 eV (28% of it), and for one in ten by over 0.04 eV, or more than its own size. The edges are the host's own, at Γ and at Γ, and each is the mean of any states that the dopant splits, at one k-point of the cell. Its own states, a split-off one or another valley may lie further into the gap. To that is added the undoped host's change of gap, in r²SCAN, under the strain that would free the doped cell."], "members": [{"member": "H", "note": "Another site or form lies close, and the other methods might prefer it.", "HSE06": 0.107, "r²SCAN": 0.21, "TASK": 0.145, "LAK": 0.205}, {"member": "F", "HSE06": -0.18, "r²SCAN": -0.075, "TASK": -0.11, "LAK": -0.073}, {"member": "S", "HSE06": -0.122, "r²SCAN": -0.025, "TASK": -0.02, "LAK": -0.005}, {"member": "Se", "note": "In HSE06 and r²SCAN a band edge isn't well defined.", "TASK": -0.162, "LAK": -0.147}, {"member": "Br", "HSE06": -0.141, "r²SCAN": -0.026, "TASK": -0.083, "LAK": -0.01}, {"member": "I", "HSE06": -0.195, "r²SCAN": -0.037, "TASK": -0.102, "LAK": -0.02}], "agreement": {"margin": 0.01, "all methods": {"on_each_member's_sign": {"agree": 4, "disagree": 0, "too_close_to_tell": 2}, "on_each_pair's_order": {"agree": 12, "disagree": 1, "too_close_to_tell": 2}}, "LAK against TASK": {"on_each_member's_sign": {"agree": 4, "disagree": 0, "too_close_to_tell": 2}, "on_each_pair's_order": {"agree": 12, "disagree": 0, "too_close_to_tell": 3}, "mean_difference": 0.047, "mean_absolute_difference_as_percent_of_the_mean_size": 45.3, "mean_absolute_difference_in_changes_between_members_as_percent_of_their_mean_size": 29.2}, "HSE06 against TASK": {"on_each_member's_sign": {"agree": 5, "disagree": 0}, "on_each_pair's_order": {"agree": 9, "disagree": 0, "too_close_to_tell": 1}, "mean_difference": -0.0722, "mean_absolute_difference_as_percent_of_the_mean_size": 78.5, "mean_absolute_difference_in_changes_between_members_as_percent_of_their_mean_size": 27.5}, "r²SCAN against TASK": {"on_each_member's_sign": {"agree": 5, "disagree": 0}, "on_each_pair's_order": {"agree": 8, "disagree": 0, "too_close_to_tell": 2}, "mean_difference": 0.0434, "mean_absolute_difference_as_percent_of_the_mean_size": 49.3, "mean_absolute_difference_in_changes_between_members_as_percent_of_their_mean_size": 28.7}}}, {"quantity": "the Fermi level's depth into the conduction band, in eV", "methods_and_checks": ["Plane-wave PAW calculations in VASP 6.6.1 (our patched build) of ordered supercells with the undoped lattice, on r²SCAN's structures (with rVV10 in a layered host), with no spin–orbit coupling. Our own script unfolds their bands onto the host's. The rise of the absorption edge, or of the Fermi level over the valence edge, missed our check: for 10 donors in oxides and GaN, HSE06's was always above the measured one, by a median of 0.24 eV, or 82%, and the meta-GGAs' by 0.23 to 0.29 eV. It had the right order in 39 of the 41 pairs of one lab's samples that differ by over 0.05 eV. Between two shapes of cell, for 120 donors and acceptors in r²SCAN, the dopant's effect on the Fermi level differed by a median of 0.006 eV (2% of its depth), and for one in ten by over 0.04 eV (9%). Its effect on the mass differed by under 4% of the mass for nine in ten."], "members": [{"member": "H", "note": "Another site or form lies close, and the other methods might prefer it.", "HSE06": 0.983, "r²SCAN": 0.982, "TASK": 0.924, "LAK": 0.957}, {"member": "F", "HSE06": 1.196, "r²SCAN": 1.205, "TASK": 1.132, "LAK": 1.168}, {"member": "Br", "HSE06": 1.204, "r²SCAN": 1.21, "TASK": 1.136, "LAK": 1.171}, {"member": "I", "HSE06": 1.204, "r²SCAN": 1.209, "TASK": 1.135, "LAK": 1.171}], "agreement": {"margin": 0.03, "all methods": {"on_each_member's_sign": {"agree": 4, "disagree": 0}, "on_each_pair's_order": {"agree": 3, "disagree": 0, "too_close_to_tell": 3}}, "r²SCAN against HSE06": {"on_each_member's_sign": {"agree": 4, "disagree": 0}, "on_each_pair's_order": {"agree": 3, "disagree": 0, "too_close_to_tell": 3}, "mean_difference": 0.00475, "mean_absolute_difference_as_percent_of_the_mean_size": 0.5, "mean_absolute_difference_in_changes_between_members_as_percent_of_their_mean_size": 4.6}, "TASK against HSE06": {"on_each_member's_sign": {"agree": 4, "disagree": 0}, "on_each_pair's_order": {"agree": 3, "disagree": 0, "too_close_to_tell": 3}, "mean_difference": -0.065, "mean_absolute_difference_as_percent_of_the_mean_size": 5.7, "mean_absolute_difference_in_changes_between_members_as_percent_of_their_mean_size": 5.1}, "LAK against HSE06": {"on_each_member's_sign": {"agree": 4, "disagree": 0}, "on_each_pair's_order": {"agree": 3, "disagree": 0, "too_close_to_tell": 3}, "mean_difference": -0.03, "mean_absolute_difference_as_percent_of_the_mean_size": 2.6, "mean_absolute_difference_in_changes_between_members_as_percent_of_their_mean_size": 3.9}}}, {"quantity": "the electrons' optical mass, in free electron masses", "methods_and_checks": ["Plane-wave PAW calculations in VASP 6.6.1 (our patched build) of ordered supercells with the undoped lattice, on r²SCAN's structures (with rVV10 in a layered host), with no spin–orbit coupling. Our own script unfolds their bands onto the host's. The masses missed our check against measured plasma energies: for 10 pairs of host and dopant, HSE06's median error was 32%, and the meta-GGAs' 19 to 34%. In HSE06, Mo in In₂O₃ got no mass, and counts as a miss. P in Ge was within 1%, Sn in In₂O₃ about 10% too light, C in GaAs 45% too heavy, and Nb in SrTiO₃ 65% too light. Two labs' masses for Al in ZnO themselves differ by a factor of 1.8. Between two shapes of cell, for 120 donors and acceptors in r²SCAN, the dopant's effect on the Fermi level differed by a median of 0.006 eV (2% of its depth), and for one in ten by over 0.04 eV (9%). Its effect on the mass differed by under 4% of the mass for nine in ten."], "members": [{"member": "H", "note": "Another site or form lies close, and the other methods might prefer it.", "HSE06": 0.507, "r²SCAN": 0.542, "TASK": 0.54, "LAK": 0.544}, {"member": "F", "HSE06": 0.441, "r²SCAN": 0.474, "TASK": 0.463, "LAK": 0.474}, {"member": "Br", "HSE06": 0.436, "r²SCAN": 0.468, "TASK": 0.458, "LAK": 0.468}, {"member": "I", "HSE06": 0.434, "r²SCAN": 0.467, "TASK": 0.456, "LAK": 0.466}], "agreement": {"margin": 0.04, "all methods": {"on_each_member's_sign": {"agree": 4, "disagree": 0}, "on_each_pair's_order": {"agree": 3, "disagree": 0, "too_close_to_tell": 3}}, "r²SCAN against HSE06": {"on_each_member's_sign": {"agree": 4, "disagree": 0}, "on_each_pair's_order": {"agree": 3, "disagree": 0, "too_close_to_tell": 3}, "mean_difference": 0.0333, "mean_absolute_difference_as_percent_of_the_mean_size": 7.3, "mean_absolute_difference_in_changes_between_members_as_percent_of_their_mean_size": null}, "TASK against HSE06": {"on_each_member's_sign": {"agree": 4, "disagree": 0}, "on_each_pair's_order": {"agree": 3, "disagree": 0, "too_close_to_tell": 3}, "mean_difference": 0.0248, "mean_absolute_difference_as_percent_of_the_mean_size": 5.4, "mean_absolute_difference_in_changes_between_members_as_percent_of_their_mean_size": null}, "LAK against HSE06": {"on_each_member's_sign": {"agree": 4, "disagree": 0}, "on_each_pair's_order": {"agree": 3, "disagree": 0, "too_close_to_tell": 3}, "mean_difference": 0.0335, "mean_absolute_difference_as_percent_of_the_mean_size": 7.4, "mean_absolute_difference_in_changes_between_members_as_percent_of_their_mean_size": null}}}, {"quantity": "the electrons' optical mass over that of the undoped host's rigid bands with as many, less one, in %", "methods_and_checks": ["Plane-wave PAW calculations in VASP 6.6.1 (our patched build) of ordered supercells with the undoped lattice, on r²SCAN's structures (with rVV10 in a layered host), with no spin–orbit coupling. Our own script unfolds their bands onto the host's. Between two shapes of cell, for 120 donors and acceptors in r²SCAN, the dopant's effect on the Fermi level differed by a median of 0.006 eV (2% of its depth), and for one in ten by over 0.04 eV (9%). Its effect on the mass differed by under 4% of the mass for nine in ten."], "members": [{"member": "H", "note": "Another site or form lies close, and the other methods might prefer it.", "HSE06": 13.0, "r²SCAN": 15.0, "TASK": 18.0, "LAK": 16.0}, {"member": "F", "HSE06": -1.0, "r²SCAN": 1.0, "TASK": 1.0, "LAK": 1.0}, {"member": "Br", "HSE06": -2.0, "r²SCAN": 0.0, "TASK": 0.0, "LAK": 0.0}, {"member": "I", "HSE06": -3.0, "r²SCAN": -1.0, "TASK": -1.0, "LAK": -1.0}], "agreement": {"margin": 8.0, "all methods": {"on_each_member's_sign": {"agree": 1, "disagree": 0, "too_close_to_tell": 3}, "on_each_pair's_order": {"agree": 3, "disagree": 0, "too_close_to_tell": 3}}, "r²SCAN against HSE06": {"on_each_member's_sign": {"agree": 1, "disagree": 0, "too_close_to_tell": 3}, "on_each_pair's_order": {"agree": 3, "disagree": 0, "too_close_to_tell": 3}, "mean_difference": 2.0, "mean_absolute_difference_as_percent_of_the_mean_size": null, "mean_absolute_difference_in_changes_between_members_as_percent_of_their_mean_size": 0.0}, "TASK against HSE06": {"on_each_member's_sign": {"agree": 1, "disagree": 0, "too_close_to_tell": 3}, "on_each_pair's_order": {"agree": 3, "disagree": 0, "too_close_to_tell": 3}, "mean_difference": 2.75, "mean_absolute_difference_as_percent_of_the_mean_size": null, "mean_absolute_difference_in_changes_between_members_as_percent_of_their_mean_size": 18.4}, "LAK against HSE06": {"on_each_member's_sign": {"agree": 1, "disagree": 0, "too_close_to_tell": 3}, "on_each_pair's_order": {"agree": 3, "disagree": 0, "too_close_to_tell": 3}, "mean_difference": 2.25, "mean_absolute_difference_as_percent_of_the_mean_size": null, "mean_absolute_difference_in_changes_between_members_as_percent_of_their_mean_size": 6.1}}}, {"quantity": "the rise of the vertical absorption edge with electrons, at the undoped lattice, in eV", "methods_and_checks": ["Plane-wave PAW calculations in VASP 6.6.1 (our patched build) of ordered supercells with the undoped lattice, on r²SCAN's structures (with rVV10 in a layered host), with no spin–orbit coupling. Our own script unfolds their bands onto the host's. None of these functionals has the carriers' dynamical screening, which narrows a real doped crystal's gap, and only the hybrid has part of their exchange. The rise of the absorption edge, or of the Fermi level over the valence edge, missed our check: for 10 donors in oxides and GaN, HSE06's was always above the measured one, by a median of 0.24 eV, or 82%, and the meta-GGAs' by 0.23 to 0.29 eV. It had the right order in 39 of the 41 pairs of one lab's samples that differ by over 0.05 eV."], "members": [{"member": "H", "note": "Another site or form lies close, and the other methods might prefer it.", "HSE06": 1.235, "r²SCAN": 1.331, "TASK": 1.212, "LAK": 1.301}, {"member": "F", "HSE06": 1.17, "r²SCAN": 1.278, "TASK": 1.173, "LAK": 1.241}, {"member": "Br", "HSE06": 1.24, "r²SCAN": 1.354, "TASK": 1.227, "LAK": 1.331}, {"member": "I", "HSE06": 1.194, "r²SCAN": 1.35, "TASK": 1.215, "LAK": 1.328}], "agreement": {"margin": 0.03, "all methods": {"on_each_member's_sign": {"agree": 4, "disagree": 0}, "on_each_pair's_order": {"agree": 2, "disagree": 0, "too_close_to_tell": 4}}, "r²SCAN against HSE06": {"on_each_member's_sign": {"agree": 4, "disagree": 0}, "on_each_pair's_order": {"agree": 2, "disagree": 0, "too_close_to_tell": 4}, "mean_difference": 0.119, "mean_absolute_difference_as_percent_of_the_mean_size": 9.8, "mean_absolute_difference_in_changes_between_members_as_percent_of_their_mean_size": 74.1}, "TASK against HSE06": {"on_each_member's_sign": {"agree": 4, "disagree": 0}, "on_each_pair's_order": {"agree": 2, "disagree": 0, "too_close_to_tell": 4}, "mean_difference": -0.003, "mean_absolute_difference_as_percent_of_the_mean_size": 1.2, "mean_absolute_difference_in_changes_between_members_as_percent_of_their_mean_size": 59.0}, "LAK against HSE06": {"on_each_member's_sign": {"agree": 4, "disagree": 0}, "on_each_pair's_order": {"agree": 2, "disagree": 0, "too_close_to_tell": 4}, "mean_difference": 0.0905, "mean_absolute_difference_as_percent_of_the_mean_size": 7.5, "mean_absolute_difference_in_changes_between_members_as_percent_of_their_mean_size": 89.2}}}, {"quantity": "the lattice's mean linear strain over the dopants' density, in Å³", "methods_and_checks": ["r²SCAN in VASP 6.6.1 (our patched build): the stress of an ordered supercell, relaxed at the undoped lattice, over the host's stiffness. Against measured lattices, for 17 dopants in Si, Ge, diamond, GaAs, GaSb and two oxides, the median error in the strain over the dopants' density was 0.25 Å³, or 9%, with every sign right, which passed our check. In those oxides, Nb's in SrTiO₃ was 1% too large, and Sn's in In₂O₃ 37% too small. It has no layered host."], "members": [{"member": "H", "note": "Another site or form lies close, and the other methods might prefer it.", "r²SCAN": 0.72}, {"member": "F", "r²SCAN": 2.31}, {"member": "S", "r²SCAN": 3.97}, {"member": "Se", "note": "In HSE06 and r²SCAN a band edge isn't well defined.", "r²SCAN": 5.18}, {"member": "Br", "r²SCAN": 6.39}, {"member": "I", "r²SCAN": 8.03}]}, {"quantity": "the scattering potential for electrons, in eV Å³", "methods_and_checks": ["Plane-wave PAW calculations in VASP 6.6.1 (our patched build) of ordered supercells with the undoped lattice, on r²SCAN's structures (with rVV10 in a layered host), with no spin–orbit coupling. Our own script unfolds their bands onto the host's. The array folds host states near the conduction edge onto each other, and the dopant's self-consistent potential mixes them. The scattering potential is the root-mean-square matrix element between those that first become nearly level, about 1.05 eV from the edge and 0.60 Å⁻¹ apart, times the cell's volume. Where a second band is nearly level at the same wavevector, the mean includes the element with it too, which may be zero by symmetry. In the Born approximation the rate of scattering between them goes as its square. It isn't a mobility, and says nothing of scattering between other states. It's left out where the dopant mixes them strongly with further levels. It hasn't been checked against measurements."], "members": [{"member": "H", "note": "Another site or form lies close, and the other methods might prefer it.", "HSE06": 170.0, "r²SCAN": 150.0, "TASK": 160.0, "LAK": 150.0}, {"member": "F", "HSE06": 41.0, "r²SCAN": 29.0, "TASK": 35.0, "LAK": 37.0}, {"member": "S", "HSE06": 41.0, "r²SCAN": 36.0, "TASK": 45.0, "LAK": 40.0}, {"member": "Se", "note": "In HSE06 and r²SCAN a band edge isn't well defined.", "HSE06": 46.0, "r²SCAN": 39.0, "TASK": 51.0, "LAK": 43.0}, {"member": "Br", "HSE06": 68.0, "r²SCAN": 53.0, "TASK": 72.0, "LAK": 56.0}, {"member": "I", "HSE06": 98.0, "r²SCAN": 77.0, "TASK": 100.0, "LAK": 81.0}], "agreement": {"margin": 10.0, "all methods": {"on_each_member's_sign": {"agree": 6, "disagree": 0}, "on_each_pair's_order": {"agree": 12, "disagree": 0, "too_close_to_tell": 3}}, "r²SCAN against HSE06": {"on_each_member's_sign": {"agree": 6, "disagree": 0}, "on_each_pair's_order": {"agree": 12, "disagree": 0, "too_close_to_tell": 3}, "mean_difference": -13.3, "mean_absolute_difference_as_percent_of_the_mean_size": 17.2, "mean_absolute_difference_in_changes_between_members_as_percent_of_their_mean_size": 14.6}, "TASK against HSE06": {"on_each_member's_sign": {"agree": 6, "disagree": 0}, "on_each_pair's_order": {"agree": 12, "disagree": 0, "too_close_to_tell": 3}, "mean_difference": -0.167, "mean_absolute_difference_as_percent_of_the_mean_size": 6.7, "mean_absolute_difference_in_changes_between_members_as_percent_of_their_mean_size": 12.8}, "LAK against HSE06": {"on_each_member's_sign": {"agree": 6, "disagree": 0}, "on_each_pair's_order": {"agree": 12, "disagree": 0, "too_close_to_tell": 3}, "mean_difference": -9.5, "mean_absolute_difference_as_percent_of_the_mean_size": 12.3, "mean_absolute_difference_in_changes_between_members_as_percent_of_their_mean_size": 17.3}}}]}